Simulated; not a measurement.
{"formula": "Ag2Mn3Cl8", "space_group": "R-3m", "property": "electric field gradients and quadrupole couplings", "method": {"name": "r²SCAN+U (U = 1.7 eV on Mn)", "program": "dft", "known_error": "In our tests on 74 crystals, none a known magnet or with a U, 83 quadrupole couplings lay typically 10% from the measured ones, but small ones can be far off, and in four salts with nearly degenerate d orbitals Fe's Mössbauer splittings were mostly 1.6 to 3 times too large."}, "notes": ["The gradients are for atoms at rest. Vzz is the tensor's principal value of largest size. A coupling is the size of eQVzz/h, for the isotope's tabulated quadrupole moment Q (Stone, IAEA, INDC(NDS)-0833, 2021). A site's number counts its element's sites in the structure's order.", "The gradients are those of the magnetic state, whose order, uneven filling of the orbitals or slight distortion can give a site a gradient or an asymmetry that the structure's symmetry forbids. Where it makes a site's atoms differ, the largest is given. An NQR line leaves out the hyperfine field of that order, which would split it.", "The remaining notes are on the crystal's structure and ground state.", "In our tests on five chlorides and bromides, the gap in r²SCAN with a U was up to 1.5 eV too narrow.", "r²SCAN+U can choose the wrong magnetic order, or give one to a crystal that really has none."], "caution": "Some of these results are doubtful; see the notes after them.", "structure": {"cell": {"a": 7.419, "c": 19.314}, "sites": [["Ag", "6c", 0, 0, 0.342], ["Mn", "9d", 0.5, 0, 0.5], ["Cl", "6c", 0, 0, 0.0946], ["Cl", "18h", 0.1596, 0.8404, 0.2415]], "relaxed_in": "r²SCAN+U (U = 1.7 eV on Mn)", "starting_structure": "a calculated one, made by putting other elements into a structure from the Materials Project or the Crystallography Open Database and relaxing it with the learned potential PET-OMat"}, "values": {"sites": {"Ag": {"Vzz_1e21_V_per_m2": -3.18, "asymmetry": 0.0}, "Mn": {"Vzz_1e21_V_per_m2": -0.61, "asymmetry": 0.95, "isotope": "55Mn", "quadrupole_coupling_size_MHz": 4.86, "highest_NQR_line_MHz": 1.3}, "Cl1": {"Vzz_1e21_V_per_m2": -2.25, "asymmetry": 0.0, "Vzz_axis": "along c", "isotope": "35Cl", "quadrupole_coupling_size_MHz": 4.45, "highest_NQR_line_MHz": 2.23}, "Cl2": {"Vzz_1e21_V_per_m2": -4.6, "asymmetry": 0.58, "Vzz_axis": "towards a neighbouring Ag", "isotope": "35Cl", "quadrupole_coupling_size_MHz": 9.09, "highest_NQR_line_MHz": 4.79}}}, "ground_state": {"method": "r²SCAN+U", "program": "dft", "energy_above_hull_meV_per_atom": 10, "magnetic_order": "antiferromagnetic"}, "notes_on_the_results": {"notes": ["By Löwdin's projections, Cl1's p orbital along the axis of Vzz holds 1.90 electrons, and the two across it 1.87 each on average; Cl2's p orbital along the axis of Vzz holds 1.92 electrons, and the two across it 1.86 each on average. These counts move charge from anions to cations, so they compare only between sites with like neighbours, and to about 0.03 electron. In our tests an imbalance of under 0.2 electron followed the gradient poorly.", "Where the asymmetry is near 1, Vzz's sign and axis say little."]}, "run_times": {"this_property": ["r²SCAN+U single point with electric field gradients (26 atoms, 64 k-points, spin-polarised): 31 s on 16 vCPUs (Intel Xeon).", "r²SCAN+U single point (26 atoms, 64 k-points, spin-polarised): 21 s on 16 vCPUs (AMD EPYC).", "Together these used 14 vCPU-minutes."]}}